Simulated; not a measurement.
{"formula": "Ti8FeGa2", "space_group": "Immm", "property": "Bader charges", "method": {"name": "r²SCAN, with Bader's analysis of the density", "program": "our DFT code", "known_error": "In our tests on over 100 crystals, our DFT code's and VASP's mean charges of an element differed by 0.01 e in the median, and by about 0.3 e at most, in perchlorates, where our DFT code's match a calculation with all the electrons."}, "notes": ["Sites are numbered by element in the order of the structure's list, and are given only where an element's atoms differ by 0.05 e or more.", "A Bader charge is not an oxidation state: in a salt it's usually smaller, and in an alloy it also counts how the atoms share the space.", "Our own script averages the atoms' charges, and gives any maximum of the density on a bond between two like atoms of a non-metal or metalloid to those atoms.", "Electrons between the atoms, as in an electride, count as an atom's unless the density has a maximum there.", "The remaining notes are on the crystal's structure and ground state.", "r²SCAN puts the magnetic metals Cr, Fe and Co too low in energy beside many of their compounds, so one that has been made can seem unstable, most of all where that element is among its competing phases.", "r²SCAN can give a metal moments that are too large, or that the real one lacks, and can choose the wrong order."], "structure": {"cell": {"a": 4.534, "b": 5.996, "c": 12.987}, "sites": [["Ti", "4g", 0, 0.2619, 0], ["Ti", "4i", 0, 0, 0.1775], ["Ti", "8l", 0, 0.2336, 0.369], ["Fe", "2b", 0, 0.5, 0.5], ["Ga", "4j", 0.5, 0, 0.3124]], "relaxed_in": "r²SCAN", "starting_structure": "a calculated one from the Alexandria database"}, "values": {"mean_charges_e": {"Ti": 0.75, "Fe": -2.36, "Ga": -1.82}, "charges_of_unlike_sites_e": {"Ti1": 0.72, "Ti2": 0.72, "Ti3": 0.78}, "mean_basin_volumes_Å3": {"Ti": 13.3, "Fe": 22.0, "Ga": 23.9}}, "ground_state": {"method": "r²SCAN", "program": "our DFT code", "energy_above_hull_meV_per_atom": 56, "magnetic_order": "antiferromagnetic"}, "run_times": {"this_property": ["Our DFT code, r²SCAN single point with Bader charges (22 atoms, 252 k-points, spin-polarised): 3.6 min on 16 vCPUs (Intel Xeon)."]}}